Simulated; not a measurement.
{"material": "amorphous In₉₀Mg₁₀ oxide", "nominal_atomic_percent": {"In": 36.73, "Mg": 4.08, "O": 59.18}, "how_its_cells_were_made": "The learned potential PET-MAD-S 1.6 cooled 6 melts of about 98 atoms (starting temperature 3200 to 3400 K) at 69 to 75 K/ps, with its pressure corrected to DFT's, to 45% of their starting temperature, and then to 300 K in a few ps. VASP, in r²SCAN+rVV10 without spin, then relaxed each glass's atoms and volume at 0 K. Springs kept the hot anions from pairing. So fast a quench leaves more disorder than a real glass has, and the composition may really crystallise or unmix.", "cell": "Number 1 of 6. One cell's values scatter about the glass's.", "atoms_in_the_cell": {"In": 36, "Mg": 4, "O": 58}, "structure": {"method": "A learned potential's quench, last relaxed in r²SCAN+rVV10 by our DFT code.", "cubic_cell_side_angstrom": 10.878, "positions_angstrom": {"In": [[2.52, 5.44, 2.07], [5.67, 7.9, 8.06], [9.77, 6.46, 2.15], [3.09, 8.59, 6.26], [8.37, 10.26, 5.01], [3.37, 0.09, 9.31], [0.08, 10.34, 7.19], [0.39, 4.3, 7.86], [3.92, 3.0, 3.58], [0.51, 9.26, 4.14], [0.04, 1.74, 4.67], [6.42, 7.8, 4.99], [1.43, 5.66, 5.12], [0.07, 3.51, 1.92], [9.19, 0.4, 1.71], [3.63, 4.92, 8.14], [7.09, 8.49, 1.58], [9.53, 6.76, 9.96], [8.97, 4.85, 4.8], [7.37, 2.41, 4.22], [5.68, 0.54, 1.51], [3.46, 2.95, 0.16], [8.72, 3.57, 10.5], [2.51, 2.08, 6.93], [6.22, 5.2, 2.42], [7.01, 4.71, 7.32], [8.62, 1.83, 7.71], [4.4, 8.14, 0.11], [5.49, 0.02, 6.67], [7.88, 9.94, 9.39], [1.95, 7.53, 8.96], [0.27, 1.22, 9.96], [1.16, 8.8, 0.99], [5.97, 5.33, 10.34], [9.29, 7.3, 6.88], [3.76, 8.39, 3.22]], "Mg": [[3.07, 0.25, 4.19], [5.74, 2.12, 9.05], [4.75, 5.43, 5.15], [1.9, 0.71, 1.74]], "O": [[2.71, 9.21, 10.31], [9.64, 0.88, 6.17], [1.36, 10.86, 5.34], [6.94, 0.62, 8.27], [6.83, 6.23, 8.73], [5.19, 6.76, 3.67], [0.2, 10.67, 0.79], [2.9, 7.39, 1.54], [7.38, 3.26, 8.87], [1.32, 8.66, 7.4], [3.09, 4.88, 4.19], [7.52, 8.89, 3.6], [3.94, 6.75, 9.31], [4.71, 3.87, 9.65], [2.1, 7.7, 4.61], [9.9, 5.03, 0.53], [5.03, 4.37, 6.77], [5.87, 3.89, 4.06], [9.69, 5.61, 8.24], [0.61, 7.31, 10.46], [7.05, 4.14, 0.75], [3.89, 1.22, 2.47], [7.33, 1.34, 2.45], [1.26, 2.1, 3.0], [4.69, 7.12, 6.34], [7.68, 10.34, 0.6], [9.01, 8.33, 8.65], [2.2, 3.44, 8.54], [5.81, 6.76, 0.96], [4.28, 9.68, 4.87], [4.31, 1.38, 7.87], [9.66, 0.15, 8.85], [4.91, 1.22, 10.6], [1.9, 5.91, 7.35], [1.52, 0.65, 8.21], [10.13, 2.86, 8.93], [6.83, 0.75, 5.29], [3.62, 1.8, 5.23], [0.55, 5.31, 3.03], [9.89, 0.02, 3.61], [10.39, 6.05, 5.61], [7.64, 6.28, 5.95], [8.12, 3.38, 6.11], [4.29, 4.21, 1.77], [4.2, 9.55, 7.8], [6.07, 8.86, 9.85], [5.11, 9.36, 1.77], [9.91, 9.0, 5.77], [8.66, 7.55, 0.74], [9.45, 3.09, 3.69], [6.88, 9.1, 6.58], [1.77, 4.05, 0.73], [10.79, 8.17, 2.53], [9.84, 2.15, 0.69], [0.87, 3.32, 6.0], [2.22, 1.3, 10.77], [8.1, 5.82, 3.19], [2.18, 9.89, 2.76]]}}, "density": {"method": "The volume that VASP's r²SCAN+rVV10 gave after the learned potential's quench.", "known_error": "It was 4% from the measured density (root mean square) in 45 oxide glasses and dense films.", "g_per_cm3": 6.65}, "thermal_conductivity": {"method": "Calculated by the harmonic theory of Allen and Feldman, in r²SCAN+rVV10 without spin, by our plane-wave PAW DFT code. That relaxed the cell's atoms again at its volume, to 0.003 eV/Å, and found its force constants by perturbation theory, at 500 eV and Γ. They were interpolated to 4×4×4 wavevectors, with the long-ranged forces of the Born charges. A mode's diffusivity sums its couplings to the others by the heat flux, and we gave that sum's delta function a Gaussian's standard deviation of 1.1 meV, which is four spacings of the lower half of the modes. The modes have Bose–Einstein statistics, and the structure is frozen at every temperature. Anharmonicity, the long free paths of sound waves, any electrons' heat and a film's interfaces are left out.", "known_error": "It usually reads low, and it failed its check on films. For about 55 bulk oxide glasses at room temperature, it gave a median 0.8 of the measured value, and 0.65 to 1.1 for eight in ten. About a quarter of those were measured as diffusivities, which we multiplied by our own heat capacities. For 19 oxide and nitride films the median was 0.8 too, but that range was 0.5 to 1.6, and it predicted the changes between one laboratory's films no better than assuming none. In–Zn and In–Ga–Zn oxides read 0.45 to 0.75, and no oxide of Hf or Zr could be checked. Other temperatures are nearly unchecked, and the cold values can be much lower still, as Si₃N₄'s was at 100 K.", "at_300_k_w_per_m_k": 0.807, "along_x_y_and_z_at_300_k_w_per_m_k": [0.768, 0.778, 0.874], "by_temperature_w_per_m_k": {"100 K": 0.447, "150 K": 0.59, "200 K": 0.69, "250 K": 0.759, "300 K": 0.807, "400 K": 0.863, "500 K": 0.893, "600 K": 0.911}}, "dielectric_response": {"method": "Perturbation theory in r²SCAN+rVV10 by our DFT code, on a shifted 2×2×2 mesh, with the ions' part from the harmonic modes at Γ. One soft mode can dominate that part in a cell.", "known_error": "These weren't themselves checked against measurements. In 356 oxide cells both constants were a median 2% above those of a method in VASP, whose static constant erred by about 25% against measured oxides. That one was 1.6 to 1.8 times too high for five of nine films with much La or Zr, and only 0.4 to 0.6 of the four highest measured constants, those of Nb₂O₅, SrTa₂O₆, LaLuO₃ and a bismuth borate.", "electronic_dielectric_constant": 4.38, "static_dielectric_constant": 15.6, "mean_born_charges_e": {"In": 3.24, "Mg": 2.04, "O": -2.15}}, "run_times": ["r²SCAN+rVV10 relaxation, perturbation theory with a field and Allen–Feldman sums in our DFT code (98 atoms): 692 s on 16 vCPUs (AMD EPYC)."]}